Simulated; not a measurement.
{"formula": "Sr3Y2Ge3O12", "space_group": "Ia-3d", "property": "elastic stiffness", "method": {"name": "r²SCAN, from the stresses under strains of about 1% with the atoms relaxed, at 0 K", "program": "dft", "known_error": "In our tests of r²SCAN on semiconductors and insulators without moments, the bulk modulus was typically 6% from the measured one (167 crystals), and the shear modulus 4%, mostly too high (57)."}, "notes": ["The constants are the independent ones, in Voigt's notation.", "The first three moduli are a polycrystal's, as Hill's means of Reuss's and Voigt's bounds, and they give the sound speeds and the Debye temperature. The hydrostatic bulk modulus is a single crystal's, in the limit of zero pressure. The minimum conductivity is Cahill's estimate of what vibrations alone would carry in the same solid fully disordered, at high temperature, and isn't the crystal's.", "An elastically stable crystal can still have unstable vibrations.", "The remaining notes are on the crystal's structure and ground state.", "The gap in r²SCAN is typically 20 to 30% too narrow, by our tests."], "structure": {"cell": {"a": 13.113}, "sites": [["Sr", "24c", 0.125, 0, 0.25], ["Y", "16a", 0, 0, 0], ["Ge", "24d", 0.375, 0, 0.25], ["O", "96h", 0.0395, 0.0518, 0.659]], "relaxed_in": "r²SCAN", "starting_structure": "a calculated one from the Materials Project"}, "values": {"bulk_modulus_GPa": 113, "shear_modulus_GPa": 56.4, "young_modulus_GPa": 145, "poisson_ratio": 0.29, "elastically_stable": true, "elastic_constants_GPa": {"C11": 213, "C12": 63.6, "C44": 46.8}, "density_g_per_cm3": 5.01, "hydrostatic_bulk_modulus_GPa": 113, "bulk_modulus_bounds_GPa": [113, 113], "shear_modulus_bounds_GPa": [55.0, 57.9], "universal_anisotropy_index": 0.26, "bulk_over_shear_modulus": 2.01, "young_moduli_along_x_y_z_GPa": [183, 183, 183], "linear_compressibilities_along_x_y_z_per_TPa": [2.94, 2.94, 2.94], "longitudinal_sound_speed_km_per_s": 6.13, "transverse_sound_speed_km_per_s": 3.36, "mean_sound_speed_km_per_s": 3.74, "debye_temperature_K": 461, "minimum_lattice_thermal_conductivity_W_per_m_K": 1.2}, "ground_state": {"method": "r²SCAN", "program": "dft", "energy_above_hull_meV_per_atom": 0, "magnetic_order": "none"}, "run_times": {"this_property": ["r²SCAN relaxation in a fixed cell for the elastic constants, 3 runs (80 atoms, 3×3×3 k-mesh): from 22 s (1 step) to 86 s (5 steps) on 16 vCPUs (AMD EPYC), summing to 3.1 min."]}}